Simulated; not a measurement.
{"series": "Ni(iPr-amd)* → Ni(CH3CH(CH3)NC(CH2)NCH(CH3)CH3)* + H* (iPr-amd is N,N'-diisopropylacetamidinate, C8H17N2), on the clean faces of conductors", "what_changes": "the face", "about": "These values are gathered from the members' own records, and the series may have further members that aren't given here. A pair of members is compared in the methods that have both. The methods disagree on it if two put it in opposite orders, each by more than any stated margin, and it's otherwise too close to tell if one is within that margin. Signs are counted likewise. A percentage is null where the mean size is within the margin. Agreement between methods doesn't show that they're right.", "quantities": [{"quantity": "the reaction's energy, in eV", "methods_and_checks": ["Plane-wave PAW DFT. rev-vdW-DF2 made the structures and vibrations, from starts that learned potentials proposed, and r²SCAN+rVV10, optB88-vdW and RPBE are single points on those structures. optB88-vdW is close kin to rev-vdW-DF2, so their agreement shows little, and RPBE has no dispersion, so it binds large fragments too weakly. A star marks what is adsorbed. Each fragment is alone in its cell on a clean face, where a film that grows is crowded and rough. Energies are electronic, with no zero-point energy unless they say so. Against 9 binding energies of H, O and small molecules on Ru, Rh and Ir, derived from measurements, the mean absolute error was 0.33 eV (29% of the mean size) in rev-vdW-DF2, 0.49 (43%) in r²SCAN+rVV10, 0.33 (29%) in optB88-vdW and 0.29 (25%) in RPBE. In rev-vdW-DF2, all of them were too strong. RPBE's error is mostly that of NH₃ and two alkanes, which it binds too weakly or not at all. In rev-vdW-DF2, 7 differences between them of over 0.2 eV (0.61 on average) were 25% off, and 100% had the right sign. So rev-vdW-DF2 missed our pass mark (0.2 eV and 25%, with differences under 50% off and 85% right in sign). Trends between faces are barely tested. No measured case had a halogen, a precursor or a large ligand, or was on Mo or a compound. In all 26 whole reactions that were checked against tabulated enthalpies (of metal halides, carbonyls and RuO₄), all four methods put the way from the gaseous precursor to the film too far uphill, by a mean 1.6 to 1.9 eV a molecule (47% to 57% of the mean size). Their spread doesn't show this error, and how it's shared among the steps is unknown."], "members": [{"member": "NiSi(111)", "rev-vdW-DF2": 0.13, "r²SCAN+rVV10": -0.01, "optB88-vdW": 0.09, "RPBE": 0.37}, {"member": "NiSi₂(111)", "rev-vdW-DF2": 0.78, "r²SCAN+rVV10": 0.73, "optB88-vdW": 0.76, "RPBE": 0.97}], "agreement": {"margin": 0.05, "all methods but RPBE": {"on_each_member's_sign": {"agree": 1, "disagree": 0, "too_close_to_tell": 1}, "on_each_pair's_order": {"agree": 1, "disagree": 0}}, "all methods": {"on_each_member's_sign": {"agree": 1, "disagree": 0, "too_close_to_tell": 1}, "on_each_pair's_order": {"agree": 1, "disagree": 0}}, "r²SCAN+rVV10 against rev-vdW-DF2": {"on_each_member's_sign": {"agree": 1, "disagree": 0, "too_close_to_tell": 1}, "on_each_pair's_order": {"agree": 1, "disagree": 0}, "mean_difference": -0.095, "mean_absolute_difference_as_percent_of_the_mean_size": 20.9, "mean_absolute_difference_in_changes_between_members_as_percent_of_their_mean_size": 13.8}, "optB88-vdW against rev-vdW-DF2": {"on_each_member's_sign": {"agree": 2, "disagree": 0}, "on_each_pair's_order": {"agree": 1, "disagree": 0}, "mean_difference": -0.03, "mean_absolute_difference_as_percent_of_the_mean_size": 6.6, "mean_absolute_difference_in_changes_between_members_as_percent_of_their_mean_size": 3.1}, "RPBE against rev-vdW-DF2": {"on_each_member's_sign": {"agree": 2, "disagree": 0}, "on_each_pair's_order": {"agree": 1, "disagree": 0}, "mean_difference": 0.215, "mean_absolute_difference_as_percent_of_the_mean_size": 47.3, "mean_absolute_difference_in_changes_between_members_as_percent_of_their_mean_size": 7.7}}}, {"quantity": "the barrier, as the rise from the reactants to the highest of them, the top and the products, in eV", "methods_and_checks": ["Plane-wave PAW DFT. rev-vdW-DF2 made the structures and vibrations, from starts that learned potentials proposed, and r²SCAN+rVV10, optB88-vdW and RPBE are single points on those structures. optB88-vdW is close kin to rev-vdW-DF2, so their agreement shows little, and RPBE has no dispersion, so it binds large fragments too weakly. A star marks what is adsorbed. Each fragment is alone in its cell on a clean face, where a film that grows is crowded and rough. Energies are electronic, with no zero-point energy unless they say so. Against 15 barriers of small molecules on Ru, Rh, Ir and NiAl, derived from measurements (three are those of functionals that match molecular beams, one of them RPBE), the mean absolute error was 0.41 eV (46% of the mean size) in rev-vdW-DF2, 0.50 (55%) in r²SCAN+rVV10, 0.35 (39%) in optB88-vdW and 0.16 (18%) in RPBE. On average rev-vdW-DF2 put the 7 from the gas 0.56 eV (77%) too low, the 5 splittings on the surface 0.29 eV (31%) too low and the 3 recombinations 0.28 eV (22%) too high. In rev-vdW-DF2, 29 differences between them of over 0.2 eV (0.87 on average) were 58% off, and 86% had the right sign. So rev-vdW-DF2 missed our pass mark (0.2 eV and 25%, with differences under 50% off and 85% right in sign). RPBE met it. Trends between faces are barely tested. No measured case had a halogen, a precursor or a large ligand, or was on Mo or a silicide. In all 26 whole reactions that were checked against tabulated enthalpies (of metal halides, carbonyls and RuO₄), all four methods put the way from the gaseous precursor to the film too far uphill, by a mean 1.6 to 1.9 eV a molecule (47% to 57% of the mean size). Their spread doesn't show this error, and how it's shared among the steps is unknown."], "members": [{"member": "NiSi(111)", "rev-vdW-DF2": 1.56, "r²SCAN+rVV10": 1.59, "optB88-vdW": 1.66, "RPBE": 2.2}, {"member": "NiSi₂(111)", "rev-vdW-DF2": 1.5, "r²SCAN+rVV10": 1.55, "optB88-vdW": 1.48, "RPBE": 1.7}], "agreement": {"margin": 0.05, "all methods but RPBE": {"on_each_member's_sign": {"agree": 2, "disagree": 0}, "on_each_pair's_order": {"agree": 0, "disagree": 0, "too_close_to_tell": 1}}, "all methods": {"on_each_member's_sign": {"agree": 2, "disagree": 0}, "on_each_pair's_order": {"agree": 0, "disagree": 0, "too_close_to_tell": 1}}, "r²SCAN+rVV10 against rev-vdW-DF2": {"on_each_member's_sign": {"agree": 2, "disagree": 0}, "on_each_pair's_order": {"agree": 0, "disagree": 0, "too_close_to_tell": 1}, "mean_difference": 0.04, "mean_absolute_difference_as_percent_of_the_mean_size": 2.6, "mean_absolute_difference_in_changes_between_members_as_percent_of_their_mean_size": 33.3}, "optB88-vdW against rev-vdW-DF2": {"on_each_member's_sign": {"agree": 2, "disagree": 0}, "on_each_pair's_order": {"agree": 1, "disagree": 0}, "mean_difference": 0.04, "mean_absolute_difference_as_percent_of_the_mean_size": 3.9, "mean_absolute_difference_in_changes_between_members_as_percent_of_their_mean_size": 200.0}, "RPBE against rev-vdW-DF2": {"on_each_member's_sign": {"agree": 2, "disagree": 0}, "on_each_pair's_order": {"agree": 1, "disagree": 0}, "mean_difference": 0.42, "mean_absolute_difference_as_percent_of_the_mean_size": 27.5, "mean_absolute_difference_in_changes_between_members_as_percent_of_their_mean_size": 733.3}}}]}